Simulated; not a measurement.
{"formula": "BaCu2SbAs", "space_group": "P4/nmm", "property": "plasma frequency and Fermi velocity", "method": {"name": "r²SCAN", "program": "The DFT code and BoltzTraP2 26.3.1", "known_error": "In our tests on 28 metals, its plasma frequencies missed the measured ones by 13% in the median and were mostly too high, most of all in the magnets Fe and FeSn, at 1.7 and 2.6 times the measured."}, "notes": ["BoltzTraP2 interpolated the bands from 600 irreducible k-points. The sums over the Fermi surface are at 300 K, without spin–orbit coupling. The plasma frequency is Drude's, unscreened. All electrons are taken to have one mean free path λ, which isn't calculated. Correlations that make electrons heavier are left out."], "values": {"plasma_frequency_eV": 4.37, "rms_fermi_velocity_1e5_m_per_s": 6.62, "resistivity_times_mean_free_path_1e-16_ohm_m2": 18.4, "lowest_plasma_frequency_eV": 2.35, "highest_plasma_frequency_eV": 5.09, "resistivity_times_mean_free_path_along_best_axis_1e-16_ohm_m2": 13.7, "resistivity_times_mean_free_path_along_worst_axis_1e-16_ohm_m2": 56.5}, "structure": {"origin_choice": 2, "cell": {"a": 4.579, "c": 10.418}, "sites": [["Ba", "2c", 0.25, 0.25, 0.2585], ["Cu", "2a", 0.75, 0.25, 0], ["Cu", "2c", 0.25, 0.25, 0.6035], ["Sb", "2c", 0.25, 0.25, 0.8681], ["As", "2b", 0.75, 0.25, 0.5]], "relaxed_in": "r²SCAN", "starting_structure": "a calculated one from the Open Quantum Materials Database"}, "ground_state": {"method": "r²SCAN", "program": "dft", "energy_above_hull_meV_per_atom": 10, "magnetic_order": "none"}, "notes_on_the_results": {"notes": ["The plasma frequency is 5.09 eV in the ab plane and 2.35 along c, with a root mean square of 4.37. On their own k-mesh, these sums have 0.36 states per eV and atom at the Fermi level.", "The resistivity times λ is 13.7 × 10⁻¹⁶ Ω m² in the ab plane and 56.5 along c, with a harmonic mean of 18.4."]}, "run_times": {"this_property": ["r²SCAN single point with band energies (10 atoms, 196 k-points, bands at 42 k-points): 25 s on 4 vCPUs (AMD EPYC).", "r²SCAN single point with band energies, 6 runs (10 atoms, 196 k-points): from 13 s (bands at 105 k-points) to 25 s (bands at 320 k-points) on 16 vCPUs, summing to 2.1 min.", "BoltzTraP2, band interpolation and Boltzmann transport, 4 runs (10 atoms, 6 bands): from 6 s (42 irreducible k-points) to 12 s (600 irreducible k-points) on 4 vCPUs (AMD EPYC), summing to 33 s.", "Together these used 37 vCPU-minutes."]}}